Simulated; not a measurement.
{"formula": "Cs2AgAcCl6", "space_group": "Fm-3m", "property": "spin–orbit splittings at the band edges", "method": {"name": "r²SCAN with spin–orbit coupling", "program": "dft", "known_error": "In our tests on 11 semiconductors with no atom heavier than tellurium, r²SCAN's split-off energies were typically 5% under the measured ones (in Carrier and Wei, arXiv:cond-mat/0403409), while its gaps are usually too narrow, and its spin splittings have had only one test against measurement (Sakano et al., arXiv:1205.3005)."}, "notes": ["The bands, and so the gap, were made self-consistent with spin–orbit coupling, with no atom moved.", "The crystal has an inversion, which with time reversal keeps every level twofold, so no band's spins are split.", "The remaining notes are on the crystal's structure and ground state.", "r²SCAN+rVV10 puts Cu's and Ag's filled d levels too high, so such a compound's gap is typically 1 to 2 eV too narrow, and can close."], "structure": {"cell": {"a": 11.05}, "sites": [["Cs", "8c", 0.25, 0.25, 0.25], ["Ag", "4a", 0, 0, 0], ["Ac", "4b", 0.5, 0.5, 0.5], ["Cl", "24e", 0.2434, 0, 0]], "relaxed_in": "r²SCAN+rVV10", "starting_structure": "a guess, made by putting other elements into another crystal's structure, and relaxing or resizing it with learned potentials"}, "values": {"r²SCAN_gap_without_the_coupling_eV": 3.99, "r²SCAN_gap_with_the_coupling_eV": 3.9, "valence_top_at": "L", "conduction_bottom_at": "Γ", "valence_spin_splitting_meV": 0, "valence_spin_splitting_coefficient_α_eV_Å": 0, "conduction_spin_splitting_meV": 0, "conduction_spin_splitting_coefficient_α_eV_Å": 0}, "ground_state": {"method": "r²SCAN+rVV10", "program": "dft", "energy_above_hull_meV_per_atom": 62, "magnetic_order": "none"}, "notes_on_the_results": {"notes": ["Without the coupling, neither edge is a threefold level that lies clear of the other bands, so no split-off energy is given."]}, "run_times": {"this_property": ["r²SCAN single point, 2 runs (10 atoms): 5 s (3×3×3 k-mesh) and 16 s (5×5×5 k-mesh) on 4 vCPUs.", "r²SCAN single point with band energies, 3 runs (10 atoms, 3×3×3 k-mesh): from 6 s to 14 s (both of those: bands at 5 k-points) on 4 vCPUs, summing to 28 s.", "r²SCAN+SOC single point with band energies (10 atoms, 3×3×3 k-mesh, with a search for the band edges over many further k-points): 2.2 min on 16 vCPUs (Intel Xeon).", "Together these used 39 vCPU-minutes."]}}